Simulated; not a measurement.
{"material": "amorphous Hf₃₂Te₆₈ oxide", "nominal_atomic_percent": {"Hf": 10.67, "O": 66.67, "Te": 22.67}, "how_its_cells_were_made": "The learned potential PET-MAD-S 1.6 cooled 6 melts of about 102 atoms (starting temperature 3900 to 4400 K) at 86 to 97 K/ps, with its pressure corrected to DFT's, to 45% of their starting temperature, and then to 300 K in a few ps. VASP, in r²SCAN+rVV10 without spin, then relaxed each glass's atoms and volume at 0 K. Springs kept the hot anions from pairing. So fast a quench leaves more disorder than a real glass has, and the composition may really crystallise or unmix.", "cell": "Number 2 of 6. One cell's values scatter about the glass's.", "atoms_in_the_cell": {"Hf": 11, "O": 68, "Te": 23}, "structure": {"method": "A learned potential's quench, last relaxed in r²SCAN+rVV10 by our DFT code.", "cubic_cell_side_angstrom": 11.674, "positions_angstrom": {"Hf": [[8.67, 3.69, 7.54], [1.81, 3.37, 6.15], [5.83, 6.47, 3.16], [3.32, 6.72, 6.1], [8.39, 0.59, 6.53], [6.78, 9.09, 6.58], [9.19, 11.49, 2.73], [4.15, 0.67, 6.6], [6.17, 11.41, 3.95], [11.66, 6.29, 2.42], [2.31, 4.8, 0.39]], "O": [[9.79, 5.17, 8.44], [7.72, 3.89, 3.45], [10.33, 9.85, 3.06], [5.33, 7.36, 6.48], [0.15, 9.78, 8.86], [1.17, 10.48, 4.43], [10.63, 3.07, 10.52], [4.63, 1.3, 8.47], [8.85, 4.03, 0.75], [8.31, 0.06, 4.55], [8.72, 1.73, 2.15], [2.52, 3.27, 10.74], [8.67, 8.71, 5.48], [7.97, 1.22, 10.95], [3.99, 6.34, 4.17], [0.48, 1.89, 6.65], [1.8, 7.21, 7.52], [6.41, 11.39, 9.64], [5.75, 8.34, 2.48], [6.1, 8.72, 8.66], [7.7, 7.24, 7.22], [7.29, 6.57, 4.43], [6.25, 1.8, 3.29], [6.85, 6.02, 1.45], [0.76, 1.51, 0.41], [6.09, 9.73, 4.88], [10.27, 4.19, 6.03], [7.74, 10.66, 7.29], [7.3, 1.88, 7.98], [0.82, 8.09, 3.08], [1.59, 6.95, 0.38], [3.06, 9.19, 8.54], [3.73, 9.13, 0.89], [9.73, 1.93, 7.77], [10.33, 7.2, 3.91], [5.17, 4.54, 2.95], [11.15, 0.72, 2.74], [1.98, 5.3, 5.69], [4.24, 5.37, 7.42], [7.82, 6.31, 10.57], [10.7, 7.08, 0.77], [9.6, 11.09, 9.54], [2.28, 0.09, 2.37], [1.87, 3.87, 8.16], [3.17, 5.62, 10.14], [4.84, 10.98, 2.36], [1.87, 5.54, 2.6], [7.34, 10.74, 2.26], [0.29, 4.53, 0.74], [2.42, 11.4, 7.11], [10.61, 4.73, 3.19], [10.39, 11.4, 6.83], [5.54, 7.61, 11.12], [5.05, 10.52, 7.24], [0.26, 6.55, 9.79], [8.05, 3.81, 9.57], [3.49, 2.46, 6.02], [6.99, 4.73, 6.94], [3.16, 3.58, 1.67], [8.14, 2.61, 5.69], [3.93, 11.53, 4.62], [9.9, 8.32, 10.14], [3.96, 6.2, 0.86], [3.01, 8.76, 5.73], [9.78, 11.27, 0.67], [10.78, 7.59, 7.31], [6.08, 1.01, 5.7], [0.77, 3.2, 4.39]], "Te": [[4.84, 10.04, 9.05], [7.48, 3.05, 1.73], [11.32, 0.93, 7.98], [8.86, 6.86, 5.48], [6.47, 2.95, 4.8], [6.27, 1.61, 9.53], [10.05, 9.34, 8.49], [2.88, 10.31, 3.6], [6.07, 6.17, 7.81], [9.33, 4.95, 10.37], [11.64, 7.98, 11.09], [0.22, 6.19, 7.87], [3.44, 7.64, 11.37], [8.43, 11.07, 11.03], [3.28, 4.44, 3.38], [1.87, 9.56, 7.1], [3.42, 3.97, 9.21], [10.57, 3.28, 4.39], [5.66, 9.71, 1.24], [6.18, 5.85, 11.4], [0.59, 11.62, 1.46], [10.92, 2.9, 0.67], [11.33, 8.94, 4.32]]}}, "density": {"method": "The volume that VASP's r²SCAN+rVV10 gave after the learned potential's quench.", "known_error": "It was 4% from the measured density (root mean square) in 45 oxide glasses and dense films.", "g_per_cm3": 6.25}, "thermal_conductivity": {"method": "Calculated by the harmonic theory of Allen and Feldman, in r²SCAN+rVV10 without spin, by our plane-wave PAW DFT code. That relaxed the cell's atoms again at its volume, to 0.003 eV/Å, and found its force constants by perturbation theory, at 500 eV and Γ. They were interpolated to 4×4×4 wavevectors, with the long-ranged forces of the Born charges. A mode's diffusivity sums its couplings to the others by the heat flux, and we gave that sum's delta function a Gaussian's standard deviation of 0.95 meV, which is four spacings of the lower half of the modes. The modes have Bose–Einstein statistics, and the structure is frozen at every temperature. Anharmonicity, the long free paths of sound waves, any electrons' heat and a film's interfaces are left out.", "known_error": "It usually reads low, and it failed its check on films. For about 55 bulk oxide glasses at room temperature, it gave a median 0.8 of the measured value, and 0.65 to 1.1 for eight in ten. About a quarter of those were measured as diffusivities, which we multiplied by our own heat capacities. For 19 oxide and nitride films the median was 0.8 too, but that range was 0.5 to 1.6, and it predicted the changes between one laboratory's films no better than assuming none. In–Zn and In–Ga–Zn oxides read 0.45 to 0.75, and no oxide of Hf or Zr could be checked. Other temperatures are nearly unchecked, and the cold values can be much lower still, as Si₃N₄'s was at 100 K.", "at_300_k_w_per_m_k": 0.522, "along_x_y_and_z_at_300_k_w_per_m_k": [0.598, 0.491, 0.476], "by_temperature_w_per_m_k": {"100 K": 0.288, "150 K": 0.377, "200 K": 0.441, "250 K": 0.488, "300 K": 0.522, "400 K": 0.565, "500 K": 0.589, "600 K": 0.603}}, "dielectric_response": {"method": "Perturbation theory in r²SCAN+rVV10 by our DFT code, on a shifted 2×2×2 mesh, with the ions' part from the harmonic modes at Γ. One soft mode can dominate that part in a cell.", "known_error": "These weren't themselves checked against measurements. In 356 oxide cells both constants were a median 2% above those of a method in VASP, whose static constant erred by about 25% against measured oxides. That one was 1.6 to 1.8 times too high for five of nine films with much La or Zr, and only 0.4 to 0.6 of the four highest measured constants, those of Nb₂O₅, SrTa₂O₆, LaLuO₃ and a bismuth borate.", "electronic_dielectric_constant": 4.21, "static_dielectric_constant": 18.8, "mean_born_charges_e": {"Hf": 5.1, "O": -2.22, "Te": 4.14}}, "run_times": ["r²SCAN+rVV10 relaxation, perturbation theory with a field and Allen–Feldman sums in our DFT code (102 atoms): 1,028 s on 16 vCPUs (AMD EPYC)."]}